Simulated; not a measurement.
{"subject": "A step of wet etching: the Si–O bond of SiF₃–OSi(OSiH₃)₃, attacked in water by OH⁻, with 3 further water molecules", "context": "The cluster is a free molecule that stands for one site of SiO₂, with no lattice to hold it. The etchant is met in TMAH, KOH and ammonia baths. Clusters and etchants are crossed systematically, so this needn't be a workable etch, and one step's rate isn't a film's etch rate.", "cluster_smiles": "F[Si:1](F)(F)[O:2][Si](O[SiH3])(O[SiH3])O[SiH3]", "etchant_smiles": "[OH-:3]", "numbered_atoms": "1 is the centre, 2 leaves it, and 3 or an atom like it attacks. Protons on N, O, S and halogens are free to move, so the names are of the starting forms.", "total_charge": -1, "method": {"search": "A learned potential (OrbMol-v2), with a correction for the solvent that we fitted to DFT, searched at random for the complexes, intermediates and saddles, with protons passing directly or by way of the other molecules. It kept only paths on which the named etchant breaks the named bond, though a water may bind the centre too, and which leave the cluster's other bonds whole. So an attack by another of the molecules, on another bond or on a capping group may be faster. Most of that search ran on a quicker network that we taught to copy the potential, which then refined the lowest. All structures are closed shells, so no path by way of radicals, or of the solid's own electrons and holes, was searched.", "structures_and_vibrations": "B3LYP-D4 in PySCF, in a C-PCM continuum of water with SMD's radii (but at least 2 Å for metals), then converged the lowest candidates, followed each saddle downhill to both its ends by relaxations in short steps, and gave the vibrations, by differences of its forces. Its basis is def2-SVP on H to F, and def2-TZVP on heavier atoms without the main groups' f functions, with diffuse functions on N, chalcogens and halogens. Every structure, vibration and energy here is from DFT or beyond. ", "energies": "Final energies are single points by PySCF, in the def2-TZVPD basis with density fitting, in SMD's continuum of water at 25 °C, with SMD18's radii for Br and I and at least 2 Å for each metal. Elements past Kr have def2's scalar-relativistic core potentials, and there is no other relativity, no spin–orbit coupling and no counterpoise correction. The second continuum is C-PCM, with 1.2 times the van der Waals radii (1.32 Å for H, and at least 2.4 Å for metals) and no surface tensions. The values in a vacuum are on the same structures. There most ions with two or more negative charges don't bind their last electrons, which only the basis holds in. CCSD(T) is a composite estimate of its basis limit in a vacuum, with ωB97M-V's solvation energy added: Hartree–Fock in quadruple zeta, MP2's correlation extrapolated from triple and quadruple zeta (both by PySCF), and Psi4's DLPNO-CCSD(T) less its local MP2 in triple zeta, with its normal cut-offs, but for a tight one on pairs and looser ones on triples. The bases are jun-cc-pV(n+d)Z for H, B to F and Al to Cl, cc-pwCVnZ for the d block, and aug-cc-pwCVnZ less its highest diffuse shell for the heavier p block, with core potentials from Cu on. The d block's outer cores and the heavier p block's d shells are correlated, and other cores are frozen. On 14 small reactions of ours, the local approximation was 0.014 eV (0.6% of their mean size) from canonical CCSD(T) on average, and at most 0.04 eV (3%), and bound every complex a little too weakly.", "charges_and_bond_orders": "Charges, Wiberg's bond orders (both in intrinsic atomic orbitals) and frontier levels are ωB97M-V's in SMD. Atoms are numbered by their lines in that point's own structure, and angles are in degrees.", "free_energies": "A free energy adds to each method's energy the zero-point and thermal terms of a rigid rotor and harmonic oscillator, with Grimme's free-rotor entropy for soft modes, at 1 mol/L. Each state is the lowest arrangement that was found for it, with no symmetry number or entropy of conformers, so values are for one bond. Changes of conformer and of hydrogen bonds, the moves of protons away from an intermediate's centre or within the reactants' and products' complexes, and a metal's uptake of water are all taken to be fast.", "barriers_and_rates": "The barrier is the largest rise in free energy along the path, from the separate reactants, their complex, or any intermediate that is reached before that rise's top. B3LYP-D4, with estimated thermal terms, judges which minima off the path are so reached. But where such a minimum seemed deep enough to raise the barrier, and its way in lay within about 30 kJ/mol of that top, ωB97M-V at 25 °C settles it for all methods. Every method's barrier is along the path that is lowest by ωB97M-V, which needn't be its own lowest. Rates are Eyring's, with no tunnelling or recrossing. The continuum is that of pure water at 25 °C at every temperature, which is a rough stand-in for a hot or concentrated bath, and its own entropy is counted in the energy. Bringing molecules together costs a gas's entropy here, so a barrier from the separate reactants probably grows too fast with temperature, by roughly 15 kJ/mol in 100 K, and these rates give no reliable activation energy."}, "known_errors": "These calculations missed their check against measurements, in every method. On 31 measured rates of molecules in water, ωB97M-V's barriers are 13 kJ/mol (17%) off on average, which is over a hundredfold in rate. It orders 49 of 53 clearly different pairs of molecules' rates rightly, but its differences are about as far off as the measured ones are large. Against 19 etch rates of Si, Ge and their compounds, each taken as one site's barrier, it's 27 kJ/mol (30%) off, and orders only 16 of 21 clear pairs rightly, so it doesn't predict selectivities. Its 22 activation energies are 30 kJ/mol (51%) too low on average. No molecule tested an oxidation, fluoride's attack on Si, or any bond of Si or Ge but Si–O, and nothing tested HfO₂, ZrO₂, a low-k film or any III–V compound but AlN. For Si–O bonds, ωB97M-V's barriers are 13 kJ/mol (19%) too high on average for four methylsiloxanes with H₃O⁺ and OH⁻, but 30 (30%) too low against six etch rates of silica. Water's own path also runs in such a bath, so a barrier above water's doesn't mean that this etchant slows the step. In our own tests, three new searches in place of the one, with an earlier and less thorough way of following them up, moved 102 barriers by 4 kJ/mol (6%) on average, 13 of them by over 10, and by at most 26. Converging and vibrating the structures again in a triple-zeta basis on every atom moved 21 smaller cases' barriers by 1.2 kJ/mol (1.4%) on average, and by at most 4. The forces leave out the grid's response. Adding it, on a finer grid, moved 34 structures' free energies by 0.3 kJ/mol on average (0.4% of a typical barrier), and by at most 3.", "separate_reactants": {"about": "The zero of every level is the cluster alone at 1 mol/L, and the etchant together with its waters at 1 mol/L, each in the continuum.", "cluster": {"centre": "Si2", "centre's_charge": 2.15, "centre's_neighbours": [{"atoms": "Si2–O5", "group": "O(Si), which leaves", "length_ang": 1.575, "bond_order": 0.79, "charge": -1.02, "hydrogen_bonds_accepted": 0}, {"atoms": "Si2–F1", "group": "F", "length_ang": 1.583, "bond_order": 0.67, "charge": -0.56, "hydrogen_bonds_accepted": 0, "angle_from_the_leaving_atom": 112}, {"atoms": "Si2–F3", "group": "F", "length_ang": 1.584, "bond_order": 0.66, "charge": -0.56, "hydrogen_bonds_accepted": 0, "angle_from_the_leaving_atom": 112}, {"atoms": "Si2–F4", "group": "F", "length_ang": 1.583, "bond_order": 0.67, "charge": -0.56, "hydrogen_bonds_accepted": 0, "angle_from_the_leaving_atom": 112}], "highest_filled_eV": -11.067, "lowest_empty_eV": 0.544}, "etchant_with_its_waters": {"molecules": "OH⁻ + 3 H₂O", "highest_filled_eV": -9.85}}, "mechanism": "associative: the centre takes a new group, and the bond breaks afterwards", "lowest_path_found": [{"point": "the reactants' complex", "molecules": "Si₅H₉O₄F₃ + OH⁻ + 3 H₂O", "free_energy_at_25_C_kJ_per_mol": {"ωB97M-V": 31.2, "PBE0-D3(BJ)": 33.5, "r²SCAN-D4": 27.0, "LC-ωPBE-D3(BJ)": 34.4, "ωB97M-V in C-PCM": 39.7}, "energy_without_thermal_terms_by_ωB97M-V_kJ_per_mol": -31.5, "centre": "Si2", "centre's_charge": 2.14, "centre's_neighbours": [{"atoms": "Si2–O5", "group": "O(Si), which leaves", "length_ang": 1.579, "bond_order": 0.78, "charge": -1.01, "hydrogen_bonds_accepted": 0}, {"atoms": "Si2–F1", "group": "F", "length_ang": 1.582, "bond_order": 0.66, "charge": -0.56, "hydrogen_bonds_accepted": 0, "angle_from_the_leaving_atom": 113}, {"atoms": "Si2–F3", "group": "F", "length_ang": 1.58, "bond_order": 0.67, "charge": -0.56, "hydrogen_bonds_accepted": 0, "angle_from_the_leaving_atom": 112}, {"atoms": "Si2–F4", "group": "F", "length_ang": 1.585, "bond_order": 0.66, "charge": -0.56, "hydrogen_bonds_accepted": 0, "angle_from_the_leaving_atom": 111}]}, {"point": "held point 1", "what": "No lower saddle was found for this part, in which Si2–O13 forms and H31 moves from O13 to O16. In its place this is the structure relaxed with Si2–O13 held apart, from which DFT falls to the bonded side when it's let go.", "force_left_on_that_bond_eV_per_ang": 0.06, "free_energy_at_25_C_kJ_per_mol": {"ωB97M-V": 34.7, "PBE0-D3(BJ)": 37.7, "r²SCAN-D4": 31.5, "LC-ωPBE-D3(BJ)": 38.6, "ωB97M-V in C-PCM": 41.0}, "energy_without_thermal_terms_by_ωB97M-V_kJ_per_mol": -33.8, "centre": "Si2", "centre's_charge": 2.14, "centre's_neighbours": [{"atoms": "Si2–O5", "group": "O(Si), which leaves", "length_ang": 1.578, "bond_order": 0.78, "charge": -1.01, "hydrogen_bonds_accepted": 0}, {"atoms": "Si2–F1", "group": "F", "length_ang": 1.587, "bond_order": 0.66, "charge": -0.57, "hydrogen_bonds_accepted": 0, "angle_from_the_leaving_atom": 111}, {"atoms": "Si2–F3", "group": "F", "length_ang": 1.58, "bond_order": 0.67, "charge": -0.56, "hydrogen_bonds_accepted": 0, "angle_from_the_leaving_atom": 113}, {"atoms": "Si2–F4", "group": "F", "length_ang": 1.583, "bond_order": 0.66, "charge": -0.56, "hydrogen_bonds_accepted": 0, "angle_from_the_leaving_atom": 113}, {"atoms": "Si2–O13", "group": "OH₂", "length_ang": 3.368, "bond_order": 0, "charge": -0.87, "hydrogen_bonds_accepted": 0, "angle_from_the_leaving_atom": 73}]}, {"point": "intermediate 1", "what": "an adduct", "molecules": "Si₅H₁₀O₅F₃⁻ + 3 H₂O", "free_energy_at_25_C_kJ_per_mol": {"ωB97M-V": -92.4, "PBE0-D3(BJ)": -78.4, "r²SCAN-D4": -85.4, "LC-ωPBE-D3(BJ)": -85.6, "ωB97M-V in C-PCM": -90.7}, "energy_without_thermal_terms_by_ωB97M-V_kJ_per_mol": -181.5, "centre": "Si2", "centre's_charge": 1.99, "centre's_neighbours": [{"atoms": "Si2–O5", "group": "O(Si), which leaves", "length_ang": 1.66, "bond_order": 0.66, "charge": -1.02, "hydrogen_bonds_accepted": 0}, {"atoms": "Si2–F1", "group": "F", "length_ang": 1.722, "bond_order": 0.49, "charge": -0.63, "hydrogen_bonds_accepted": 0, "angle_from_the_leaving_atom": 91}, {"atoms": "Si2–F3", "group": "F", "length_ang": 1.637, "bond_order": 0.6, "charge": -0.6, "hydrogen_bonds_accepted": 0, "angle_from_the_leaving_atom": 118}, {"atoms": "Si2–F4", "group": "F", "length_ang": 1.709, "bond_order": 0.49, "charge": -0.62, "hydrogen_bonds_accepted": 1, "angle_from_the_leaving_atom": 91}, {"atoms": "Si2–O14", "group": "OH", "length_ang": 1.668, "bond_order": 0.7, "charge": -0.89, "hydrogen_bonds_accepted": 1, "angle_from_the_leaving_atom": 120}]}, {"point": "saddle 1", "what": "Between the two ends of its descents, Si2–O13 forms.", "unstable_mode_per_cm": "84i", "that_mode_mostly_changes": ["Si2–O13"], "free_energy_at_25_C_kJ_per_mol": {"ωB97M-V": -60.5, "PBE0-D3(BJ)": -45.5, "r²SCAN-D4": -54.2, "LC-ωPBE-D3(BJ)": -52.5, "ωB97M-V in C-PCM": -58.0}, "energy_without_thermal_terms_by_ωB97M-V_kJ_per_mol": -150.4, "centre": "Si2", "centre's_charge": 1.98, "centre's_neighbours": [{"atoms": "Si2–O5", "group": "O(Si), which leaves", "length_ang": 1.708, "bond_order": 0.59, "charge": -1.02, "hydrogen_bonds_accepted": 0}, {"atoms": "Si2–F1", "group": "F", "length_ang": 1.696, "bond_order": 0.53, "charge": -0.64, "hydrogen_bonds_accepted": 0, "angle_from_the_leaving_atom": 167}, {"atoms": "Si2–F3", "group": "F", "length_ang": 1.642, "bond_order": 0.57, "charge": -0.61, "hydrogen_bonds_accepted": 0, "angle_from_the_leaving_atom": 98}, {"atoms": "Si2–F4", "group": "F", "length_ang": 1.678, "bond_order": 0.54, "charge": -0.6, "hydrogen_bonds_accepted": 0, "angle_from_the_leaving_atom": 89}, {"atoms": "Si2–O13", "group": "OH₂", "length_ang": 2.897, "bond_order": 0.07, "charge": -0.8, "hydrogen_bonds_accepted": 0, "angle_from_the_leaving_atom": 89}, {"atoms": "Si2–O16", "group": "OH", "length_ang": 1.697, "bond_order": 0.66, "charge": -0.88, "hydrogen_bonds_accepted": 1, "angle_from_the_leaving_atom": 88}]}, {"point": "intermediate 2", "what": "an adduct", "molecules": "Si₅H₁₂O₆F₃⁻ + 2 H₂O", "free_energy_at_25_C_kJ_per_mol": {"ωB97M-V": -68.8, "PBE0-D3(BJ)": -51.7, "r²SCAN-D4": -62.6, "LC-ωPBE-D3(BJ)": -62.3, "ωB97M-V in C-PCM": -64.8}, "energy_without_thermal_terms_by_ωB97M-V_kJ_per_mol": -165.7, "centre": "Si2", "centre's_charge": 1.94, "centre's_neighbours": [{"atoms": "Si2–O5", "group": "O(Si), which leaves", "length_ang": 1.729, "bond_order": 0.56, "charge": -1.03, "hydrogen_bonds_accepted": 0}, {"atoms": "Si2–F1", "group": "F", "length_ang": 1.706, "bond_order": 0.51, "charge": -0.65, "hydrogen_bonds_accepted": 0, "angle_from_the_leaving_atom": 174}, {"atoms": "Si2–F3", "group": "F", "length_ang": 1.687, "bond_order": 0.52, "charge": -0.64, "hydrogen_bonds_accepted": 0, "angle_from_the_leaving_atom": 95}, {"atoms": "Si2–F4", "group": "F", "length_ang": 1.718, "bond_order": 0.49, "charge": -0.62, "hydrogen_bonds_accepted": 0, "angle_from_the_leaving_atom": 90}, {"atoms": "Si2–O13", "group": "OH₂", "length_ang": 1.992, "bond_order": 0.33, "charge": -0.69, "hydrogen_bonds_accepted": 0, "angle_from_the_leaving_atom": 89}, {"atoms": "Si2–O16", "group": "OH", "length_ang": 1.736, "bond_order": 0.58, "charge": -0.9, "hydrogen_bonds_accepted": 1, "angle_from_the_leaving_atom": 89}]}, {"point": "saddle 2", "what": "Between the two ends of its descents, Si2–O5 breaks, H28 moves from O14 to O15, H30 moves from O15 to O5 and H32 moves from O16 to O14.", "unstable_mode_per_cm": "467i", "that_mode_mostly_changes": ["O14–H28", "O15–H28"], "free_energy_at_25_C_kJ_per_mol": {"ωB97M-V": -23.1, "PBE0-D3(BJ)": -9.7, "r²SCAN-D4": -28.8, "LC-ωPBE-D3(BJ)": -19.0, "ωB97M-V in C-PCM": -15.3}, "energy_without_thermal_terms_by_ωB97M-V_kJ_per_mol": -109.4, "centre": "Si2", "centre's_charge": 1.91, "centre's_neighbours": [{"atoms": "Si2–O5", "group": "O(Si), which leaves", "length_ang": 1.848, "bond_order": 0.44, "charge": -0.98, "hydrogen_bonds_accepted": 1}, {"atoms": "Si2–F1", "group": "F", "length_ang": 1.721, "bond_order": 0.49, "charge": -0.64, "hydrogen_bonds_accepted": 0, "angle_from_the_leaving_atom": 88}, {"atoms": "Si2–F3", "group": "F", "length_ang": 1.736, "bond_order": 0.47, "charge": -0.62, "hydrogen_bonds_accepted": 0, "angle_from_the_leaving_atom": 87}, {"atoms": "Si2–F4", "group": "F", "length_ang": 1.723, "bond_order": 0.49, "charge": -0.66, "hydrogen_bonds_accepted": 0, "angle_from_the_leaving_atom": 174}, {"atoms": "Si2–O13", "group": "OH", "length_ang": 1.734, "bond_order": 0.6, "charge": -0.97, "hydrogen_bonds_accepted": 0, "angle_from_the_leaving_atom": 91}, {"atoms": "Si2–O16", "group": "OH", "length_ang": 1.777, "bond_order": 0.53, "charge": -0.86, "hydrogen_bonds_accepted": 1, "angle_from_the_leaving_atom": 92}], "other_changing_bonds": [{"atoms": "O5–H30", "length_ang": 1.483, "bond_order": 0.2}, {"atoms": "O14–H28", "length_ang": 1.279, "bond_order": 0.36}, {"atoms": "O14–H32", "length_ang": 1.043, "bond_order": 0.63}, {"atoms": "O15–H28", "length_ang": 1.149, "bond_order": 0.48}, {"atoms": "O15–H30", "length_ang": 1.046, "bond_order": 0.62}, {"atoms": "O16–H32", "length_ang": 1.486, "bond_order": 0.21}]}, {"point": "the products' complex", "molecules": "Si₄H₁₀O₄ + SiH₂O₂F₃⁻ + 2 H₂O", "free_energy_at_25_C_kJ_per_mol": {"ωB97M-V": -76.4, "PBE0-D3(BJ)": -64.5, "r²SCAN-D4": -72.4, "LC-ωPBE-D3(BJ)": -69.4, "ωB97M-V in C-PCM": -76.0}, "energy_without_thermal_terms_by_ωB97M-V_kJ_per_mol": -166.8, "centre": "Si2", "centre's_charge": 1.99, "centre's_neighbours": [{"atoms": "Si2–O5", "group": "OH(Si), which leaves", "length_ang": 3.801, "bond_order": 0, "charge": -0.91, "hydrogen_bonds_accepted": 1}, {"atoms": "Si2–F1", "group": "F", "length_ang": 1.711, "bond_order": 0.5, "charge": -0.66, "hydrogen_bonds_accepted": 0}, {"atoms": "Si2–F3", "group": "F", "length_ang": 1.648, "bond_order": 0.58, "charge": -0.61, "hydrogen_bonds_accepted": 0}, {"atoms": "Si2–F4", "group": "F", "length_ang": 1.706, "bond_order": 0.49, "charge": -0.62, "hydrogen_bonds_accepted": 0}, {"atoms": "Si2–O13", "group": "OH", "length_ang": 1.658, "bond_order": 0.73, "charge": -0.94, "hydrogen_bonds_accepted": 0}, {"atoms": "Si2–O15", "group": "OH", "length_ang": 1.685, "bond_order": 0.67, "charge": -0.89, "hydrogen_bonds_accepted": 1}], "imaginary_modes_counted_as_real_per_cm": ["20i"]}], "barrier": {"at_25_C_kJ_per_mol": {"ωB97M-V": 69.3, "PBE0-D3(BJ)": 68.7, "r²SCAN-D4": 56.6, "LC-ωPBE-D3(BJ)": 66.6, "ωB97M-V in C-PCM": 75.4}, "range_over_the_methods_kJ_per_mol": 18.8, "that_range_as_percent_of_ωB97M-V's_barrier": 27, "by_ωB97M-V_it_runs": "from intermediate 1 to saddle 2", "its_parts_by_ωB97M-V_kJ_per_mol": {"energy_in_a_vacuum": 143.7, "the_continuum": -71.6, "zero_point_energy": -9.9, "thermal_enthalpy": -7.0, "minus_T_times_entropy": 14.1}, "the_same_rise_by_the_structures'_B3LYP-D4_kJ_per_mol": 67.8}, "rates": [{"celsius": 25, "barrier_by_ωB97M-V_kJ_per_mol": 69.3, "log10_of_the_rate_per_second_with_1_mol_per_L_of_etchant": {"ωB97M-V": 0.7, "PBE0-D3(BJ)": 0.8, "r²SCAN-D4": 2.9, "LC-ωPBE-D3(BJ)": 1.1, "ωB97M-V in C-PCM": -0.4}}, {"celsius": 80, "barrier_by_ωB97M-V_kJ_per_mol": 71.4, "log10_of_the_rate_per_second_with_1_mol_per_L_of_etchant": {"ωB97M-V": 2.3, "PBE0-D3(BJ)": 2.4, "r²SCAN-D4": 4.2, "LC-ωPBE-D3(BJ)": 2.7, "ωB97M-V in C-PCM": 1.4}}], "another_path": {"mechanism": "associative: the centre takes a new group, and the bond breaks afterwards", "points": ["the reactants' complex", "held point 1", "intermediate 1", "saddle 1", "intermediate 2", {"point": "saddle 3", "what": "Between the two ends of its descents, H28 moves from O14 to O15, H30 moves from O15 to O5 and H32 moves from O16 to O14.", "unstable_mode_per_cm": "472i", "that_mode_mostly_changes": ["O14–H28", "O15–H28"], "free_energy_at_25_C_kJ_per_mol": {"ωB97M-V": -21.4, "PBE0-D3(BJ)": -9.2, "r²SCAN-D4": -26.4, "LC-ωPBE-D3(BJ)": -18.6, "ωB97M-V in C-PCM": -18.8}, "energy_without_thermal_terms_by_ωB97M-V_kJ_per_mol": -111.7, "centre": "Si2", "centre's_charge": 1.92, "centre's_neighbours": [{"atoms": "Si2–O5", "group": "O(Si), which leaves", "length_ang": 1.848, "bond_order": 0.44, "charge": -0.98, "hydrogen_bonds_accepted": 1}, {"atoms": "Si2–F1", "group": "F", "length_ang": 1.706, "bond_order": 0.5, "charge": -0.66, "hydrogen_bonds_accepted": 0, "angle_from_the_leaving_atom": 87}, {"atoms": "Si2–F3", "group": "F", "length_ang": 1.722, "bond_order": 0.49, "charge": -0.65, "hydrogen_bonds_accepted": 0, "angle_from_the_leaving_atom": 88}, {"atoms": "Si2–F4", "group": "F", "length_ang": 1.723, "bond_order": 0.5, "charge": -0.66, "hydrogen_bonds_accepted": 0, "angle_from_the_leaving_atom": 176}, {"atoms": "Si2–O13", "group": "OH", "length_ang": 1.75, "bond_order": 0.56, "charge": -0.91, "hydrogen_bonds_accepted": 0, "angle_from_the_leaving_atom": 90}, {"atoms": "Si2–O16", "group": "OH", "length_ang": 1.781, "bond_order": 0.52, "charge": -0.86, "hydrogen_bonds_accepted": 1, "angle_from_the_leaving_atom": 91}], "other_changing_bonds": [{"atoms": "O5–H30", "length_ang": 1.478, "bond_order": 0.2}, {"atoms": "O14–H28", "length_ang": 1.284, "bond_order": 0.36}, {"atoms": "O14–H32", "length_ang": 1.045, "bond_order": 0.62}, {"atoms": "O15–H28", "length_ang": 1.146, "bond_order": 0.48}, {"atoms": "O15–H30", "length_ang": 1.048, "bond_order": 0.62}, {"atoms": "O16–H32", "length_ang": 1.48, "bond_order": 0.22}]}, {"point": "intermediate 3", "what": "an adduct", "molecules": "Si₅H₁₂O₆F₃⁻ + 2 H₂O", "free_energy_at_25_C_kJ_per_mol": {"ωB97M-V": -39.9, "PBE0-D3(BJ)": -20.5, "r²SCAN-D4": -33.1, "LC-ωPBE-D3(BJ)": -31.3, "ωB97M-V in C-PCM": -43.6}, "energy_without_thermal_terms_by_ωB97M-V_kJ_per_mol": -133.0, "centre": "Si2", "centre's_charge": 1.94, "centre's_neighbours": [{"atoms": "Si2–O5", "group": "OH(Si), which leaves", "length_ang": 2.075, "bond_order": 0.27, "charge": -0.85, "hydrogen_bonds_accepted": 0}, {"atoms": "Si2–F1", "group": "F", "length_ang": 1.689, "bond_order": 0.52, "charge": -0.64, "hydrogen_bonds_accepted": 0, "angle_from_the_leaving_atom": 83}, {"atoms": "Si2–F3", "group": "F", "length_ang": 1.707, "bond_order": 0.51, "charge": -0.64, "hydrogen_bonds_accepted": 0, "angle_from_the_leaving_atom": 84}, {"atoms": "Si2–F4", "group": "F", "length_ang": 1.687, "bond_order": 0.53, "charge": -0.64, "hydrogen_bonds_accepted": 0, "angle_from_the_leaving_atom": 175}, {"atoms": "Si2–O13", "group": "OH", "length_ang": 1.727, "bond_order": 0.59, "charge": -0.91, "hydrogen_bonds_accepted": 0, "angle_from_the_leaving_atom": 86}, {"atoms": "Si2–O16", "group": "OH", "length_ang": 1.74, "bond_order": 0.58, "charge": -0.89, "hydrogen_bonds_accepted": 1, "angle_from_the_leaving_atom": 88}]}, {"point": "saddle 4", "what": "Between the two ends of its descents, Si2–O5 breaks.", "unstable_mode_per_cm": "24i", "that_mode_mostly_changes": ["Si2–O5"], "free_energy_at_25_C_kJ_per_mol": {"ωB97M-V": -38.8, "PBE0-D3(BJ)": -21.1, "r²SCAN-D4": -31.9, "LC-ωPBE-D3(BJ)": -29.0, "ωB97M-V in C-PCM": -41.1}, "energy_without_thermal_terms_by_ωB97M-V_kJ_per_mol": -132.7, "centre": "Si2", "centre's_charge": 1.96, "centre's_neighbours": [{"atoms": "Si2–O5", "group": "OH(Si), which leaves", "length_ang": 2.397, "bond_order": 0.15, "charge": -0.88, "hydrogen_bonds_accepted": 0}, {"atoms": "Si2–F1", "group": "F", "length_ang": 1.68, "bond_order": 0.53, "charge": -0.64, "hydrogen_bonds_accepted": 0, "angle_from_the_leaving_atom": 80}, {"atoms": "Si2–F3", "group": "F", "length_ang": 1.695, "bond_order": 0.52, "charge": -0.63, "hydrogen_bonds_accepted": 0, "angle_from_the_leaving_atom": 81}, {"atoms": "Si2–F4", "group": "F", "length_ang": 1.664, "bond_order": 0.55, "charge": -0.63, "hydrogen_bonds_accepted": 0, "angle_from_the_leaving_atom": 174}, {"atoms": "Si2–O13", "group": "OH", "length_ang": 1.711, "bond_order": 0.63, "charge": -0.91, "hydrogen_bonds_accepted": 0, "angle_from_the_leaving_atom": 84}, {"atoms": "Si2–O16", "group": "OH", "length_ang": 1.723, "bond_order": 0.6, "charge": -0.88, "hydrogen_bonds_accepted": 1, "angle_from_the_leaving_atom": 85}]}, "the products' complex"], "barrier_at_25_C_kJ_per_mol": {"ωB97M-V": 71.0, "PBE0-D3(BJ)": 69.3, "r²SCAN-D4": 59.0, "LC-ωPBE-D3(BJ)": 67.0, "ωB97M-V in C-PCM": 71.9}}, "net_reaction": {"about": "That bond's reaction with the neutral reagent, between separate molecules in the continuum with no explicit water, each at 1 mol/L but for water, which is pure. Against eight measured equilibria, ωB97M-V's net reactions are 28 kJ/mol (109%) too favourable for the four in which HF replaces a borate's OH, and 6 (47%) off on average for the rest.", "smiles": "F[Si](F)(F)O[Si](O[SiH3])(O[SiH3])O[SiH3] + O >> O[Si](F)(F)F + O[Si](O[SiH3])(O[SiH3])O[SiH3]", "free_energy_at_25_C_kJ_per_mol": {"ωB97M-V": -4.7, "PBE0-D3(BJ)": -3.5, "r²SCAN-D4": -4.8, "LC-ωPBE-D3(BJ)": -1.3, "CCSD(T)": -3.1, "ωB97M-V in C-PCM": -4.5}, "energy_without_thermal_terms_by_ωB97M-V_kJ_per_mol": 16.9}, "other_saddles_or_held_points": {"about": "These are the structures' own B3LYP-D4 energies, with no thermal terms, above the reactants' complex. None is on the paths above.", "list": [{"between": ["the products' complex", "intermediate 1"], "is_a_saddle": true, "energy_kJ_per_mol": -58.2, "changing_bonds_ang": ["Si–O 3.02"]}, {"between": ["intermediate 1", "an adduct"], "is_a_saddle": true, "energy_kJ_per_mol": -36.6, "changing_bonds_ang": ["O–H 1.05", "O–H 1.48", "O–H 1.07", "O–H 1.43"]}, {"between": ["the reactants' complex", "an adduct"], "is_a_saddle": false, "energy_kJ_per_mol": 2.5, "changing_bonds_ang": ["Si–O 3.37"]}]}, "starts_in_the_search": 7708, "doubts": ["Some of these results are doubtful; see the notes after them."], "series": ["SiF₃ bound to another Si through O, in which what changes is the group that leaves", "SiF₃–OSi(OSiH₃)₃ with each etchant"], "structures_ang": {"the separate cluster": ["F -1.234 0.571 3.240", "Si 0.135 0.261 2.510", "F 1.061 1.532 2.694", "F 0.820 -0.930 3.297", "O -0.087 -0.101 0.993", "Si -0.043 -0.088 -0.649", "O -0.627 1.321 -1.163", "Si -1.271 2.797 -0.791", "O 1.485 -0.266 -1.119", "Si 3.072 -0.450 -0.695", "O -0.945 -1.302 -1.184", "Si -1.932 -2.596 -0.898", "H -2.650 2.862 -1.323", "H -0.432 3.845 -1.413", "H -1.283 2.957 0.684", "H 3.536 -1.778 -1.153", "H 3.189 -0.346 0.780", "H 3.858 0.620 -1.348", "H -3.249 -2.328 -1.519", "H -2.084 -2.783 0.564", "H -1.317 -3.797 -1.507"], "the reactants' complex": ["F 0.623 2.523 -1.211", "Si -0.235 2.455 0.117", "F -1.677 3.018 -0.195", "F 0.431 3.474 1.132", "O -0.295 1.000 0.730", "Si 0.324 -0.473 1.083", "O -0.755 -1.576 0.633", "Si -0.995 -3.020 -0.147", "O 0.609 -0.545 2.661", "Si 0.788 0.204 4.125", "O 1.697 -0.657 0.243", "Si 3.339 -0.844 0.429", "O -1.546 2.695 -3.542", "O -3.290 0.093 -0.361", "O 0.757 -0.586 -2.637", "O -1.689 0.349 -2.412", "H 0.315 -3.576 -0.557", "H -1.851 -2.786 -1.328", "H -1.668 -3.938 0.799", "H -0.104 -0.462 5.099", "H 0.427 1.635 3.988", "H 2.200 0.070 4.548", "H 3.951 -0.620 -0.897", "H 3.620 -2.216 0.908", "H 3.833 0.149 1.410", "H -0.647 3.008 -3.367", "H -2.653 0.200 -1.147", "H -2.755 -0.338 0.320", "H -0.180 -0.217 -2.507", "H 1.154 -0.601 -1.753", "H -1.593 1.781 -3.092", "H -2.136 -0.199 -3.072"], "held point 1": ["F -3.505 -0.643 -1.602", "Si -2.401 -1.442 -0.788", "F -3.129 -2.015 0.492", "F -1.981 -2.665 -1.702", "O -1.183 -0.507 -0.426", "Si 0.072 0.491 -0.729", "O 1.443 -0.368 -0.694", "Si 2.558 -1.070 -1.708", "O 0.071 1.604 0.433", "Si 0.974 2.713 1.275", "O -0.119 1.133 -2.192", "Si -0.735 2.307 -3.180", "O -0.227 -3.301 0.989", "O 1.930 -0.627 2.295", "O -2.113 0.609 2.510", "O -0.516 -1.439 2.801", "H 1.867 -2.016 -2.613", "H 3.528 -1.782 -0.850", "H 3.235 -0.014 -2.495", "H 2.413 2.469 1.030", "H 0.601 4.063 0.798", "H 0.654 2.574 2.711", "H -0.667 3.615 -2.487", "H 0.083 2.333 -4.411", "H -2.142 1.976 -3.504", "H 0.468 -2.956 0.412", "H 0.987 -0.933 2.512", "H 1.952 -0.594 1.326", "H -1.720 1.078 1.759", "H -1.500 -0.192 2.643", "H -0.345 -2.588 1.703", "H -0.553 -1.812 3.693"], "intermediate 1": ["F -1.448 0.771 1.965", "Si -0.380 1.873 1.185", "F 0.105 2.390 2.660", "F 0.683 3.010 0.478", "O 0.457 0.627 0.476", "Si 0.132 -0.941 0.235", "O 1.181 -1.493 -0.884", "Si 2.454 -2.549 -0.986", "O -1.357 -1.158 -0.360", "Si -2.966 -1.196 -0.005", "O 0.344 -1.809 1.588", "Si 0.240 -1.772 3.235", "O -1.628 1.787 -2.430", "O -1.647 2.597 0.377", "O 0.842 0.558 -2.959", "O 2.371 2.390 -1.581", "H 1.976 -3.933 -0.759", "H 3.477 -2.201 0.028", "H 3.015 -2.418 -2.348", "H -3.615 -2.067 -1.013", "H -3.546 0.163 -0.087", "H -3.180 -1.759 1.348", "H -1.175 -1.874 3.659", "H 0.996 -2.939 3.744", "H 0.839 -0.523 3.757", "H -1.599 2.088 -1.501", "H 2.542 3.218 -2.056", "H -2.514 2.225 0.597", "H -0.772 1.324 -2.577", "H 0.968 -0.250 -2.430", "H 1.425 1.222 -2.518", "H 1.780 2.640 -0.839"], "saddle 1": ["F 0.540 0.836 3.738", "Si 0.006 -0.029 2.381", "F 0.002 -1.483 3.144", "F 1.584 0.067 1.818", "O -0.494 -0.573 0.841", "Si 0.173 -1.049 -0.533", "O 0.777 0.231 -1.364", "Si 2.209 0.849 -1.912", "O -0.968 -1.733 -1.467", "Si -2.336 -1.464 -2.340", "O 1.350 -2.150 -0.342", "Si 2.729 -2.595 0.440", "O 0.390 2.615 1.262", "O -3.151 1.329 0.528", "O -1.183 2.399 -1.056", "O -1.540 0.638 2.592", "H 2.884 1.588 -0.819", "H 1.897 1.773 -3.025", "H 3.084 -0.249 -2.386", "H -3.465 -1.156 -1.427", "H -2.130 -0.326 -3.268", "H -2.635 -2.694 -3.106", "H 2.442 -2.925 1.854", "H 3.251 -3.798 -0.250", "H 3.736 -1.511 0.364", "H 1.301 2.435 0.989", "H -3.544 0.517 0.175", "H -1.935 1.983 -0.565", "H -0.641 1.651 -1.363", "H -0.128 2.605 0.425", "H -1.622 1.186 3.385", "H -2.583 1.034 1.287"], "intermediate 2": ["F 0.772 1.216 3.380", "Si 0.192 0.323 2.047", "F 0.269 -1.119 2.918", "F 1.814 0.164 1.504", "O -0.380 -0.421 0.595", "Si 0.330 -1.011 -0.711", "O 1.160 0.126 -1.540", "Si 2.553 0.982 -1.663", "O -0.818 -1.577 -1.724", "Si -2.381 -1.373 -2.188", "O 1.323 -2.266 -0.414", "Si 2.582 -2.873 0.449", "O 0.254 2.075 1.100", "O -3.350 1.162 0.672", "O -1.500 2.437 -0.832", "O -1.448 0.701 2.471", "H 2.510 2.170 -0.775", "H 2.681 1.442 -3.066", "H 3.722 0.146 -1.305", "H -3.288 -1.495 -1.020", "H -2.561 -0.035 -2.803", "H -2.702 -2.426 -3.178", "H 2.185 -3.130 1.852", "H 2.966 -4.157 -0.187", "H 3.743 -1.954 0.418", "H 1.140 2.291 0.767", "H -3.677 0.304 0.365", "H -2.256 1.937 -0.425", "H -1.288 1.969 -1.654", "H -0.377 2.186 0.322", "H -1.508 1.257 3.258", "H -2.661 0.947 1.365"], "saddle 2": ["F 1.804 1.753 -1.382", "Si 0.622 2.048 -0.166", "F 1.616 1.209 0.984", "F 1.453 3.501 0.245", "O -0.110 0.401 -0.574", "Si 0.464 -1.055 -0.191", "O -0.502 -2.153 -0.929", "Si -1.362 -3.516 -0.602", "O 0.375 -1.402 1.401", "Si 0.872 -0.925 2.894", "O 1.983 -1.324 -0.694", "Si 3.310 -0.869 -1.545", "O -0.440 2.839 -1.285", "O -3.045 2.032 0.579", "O -2.536 0.542 -1.255", "O -0.592 2.328 1.102", "H -0.487 -4.549 0.007", "H -2.476 -3.211 0.330", "H -1.911 -4.022 -1.881", "H 0.195 0.326 3.311", "H 2.342 -0.758 2.954", "H 0.476 -2.004 3.832", "H 4.136 -2.093 -1.715", "H 4.113 0.130 -0.806", "H 2.950 -0.364 -2.889", "H -0.089 2.798 -2.183", "H -3.404 2.879 0.271", "H -2.886 1.243 -0.415", "H -2.951 -0.328 -1.131", "H -1.518 0.439 -1.038", "H -0.353 1.903 1.936", "H -2.049 2.204 0.836"], "the products' complex": ["F 0.053 3.811 -2.734", "Si -0.387 2.381 -1.903", "F -1.294 1.948 -3.208", "F -0.913 0.964 -1.111", "O 1.749 -0.172 -0.067", "Si 0.723 -1.418 0.113", "O -0.542 -1.047 1.062", "Si -2.149 -0.699 1.150", "O 0.245 -1.919 -1.348", "Si -0.323 -1.653 -2.868", "O 1.501 -2.658 0.834", "Si 1.283 -3.900 1.896", "O 1.207 1.929 -1.819", "O -0.315 2.856 1.902", "O -1.120 3.285 -0.685", "O 2.050 1.527 1.905", "H -2.717 -1.531 2.240", "H -2.351 0.726 1.492", "H -2.836 -1.032 -0.118", "H -0.113 -2.907 -3.632", "H -1.770 -1.345 -2.838", "H 0.428 -0.558 -3.520", "H 2.485 -4.762 1.835", "H 0.081 -4.686 1.525", "H 1.116 -3.369 3.271", "H 1.371 1.124 -1.283", "H -1.006 2.329 2.331", "H 1.900 0.441 0.716", "H -1.046 4.240 -0.824", "H 2.145 1.105 2.772", "H -0.635 2.983 0.975", "H 1.180 2.007 1.941"], "saddle 3": ["F -1.713 2.504 -0.921", "Si -0.736 1.281 -1.599", "F -2.142 0.389 -2.041", "F -0.801 2.077 -3.126", "O -0.791 0.453 0.052", "Si -0.178 -0.997 0.395", "O -0.880 -2.220 -0.414", "Si -1.972 -2.736 -1.524", "O -0.460 -1.255 1.991", "Si 0.381 -1.694 3.336", "O 1.443 -1.116 0.244", "Si 2.641 -1.110 -0.885", "O 0.316 0.016 -2.197", "O 0.718 3.432 1.105", "O -1.096 2.075 1.953", "O 0.690 2.229 -1.110", "H -1.549 -2.366 -2.895", "H -2.015 -4.216 -1.427", "H -3.323 -2.201 -1.240", "H 1.392 -0.661 3.673", "H 1.066 -2.993 3.123", "H -0.586 -1.820 4.450", "H 3.829 -1.683 -0.198", "H 2.993 0.264 -1.309", "H 2.329 -1.968 -2.050", "H -0.124 -0.560 -2.834", "H 0.452 4.354 0.958", "H -0.245 2.780 1.647", "H -0.864 1.647 2.793", "H -1.043 1.349 1.200", "H 1.516 1.769 -1.315", "H 0.753 2.976 0.165"], "intermediate 3": ["F -1.518 2.400 -1.274", "Si -0.501 1.203 -1.896", "F -1.880 0.297 -2.334", "F -0.416 1.914 -3.424", "O -0.785 0.340 -0.031", "Si -0.139 -1.094 0.459", "O -0.764 -2.312 -0.392", "Si -1.799 -2.900 -1.529", "O -0.556 -1.275 2.018", "Si -0.120 -0.973 3.579", "O 1.478 -1.109 0.389", "Si 2.778 -1.215 -0.623", "O 0.521 -0.150 -2.222", "O 0.961 3.047 1.247", "O -1.391 1.952 1.907", "O 0.849 2.070 -1.223", "H -1.271 -2.619 -2.884", "H -1.876 -4.367 -1.331", "H -3.145 -2.308 -1.367", "H -1.335 -0.607 4.340", "H 0.865 0.133 3.632", "H 0.480 -2.198 4.159", "H 3.890 -1.740 0.210", "H 3.174 0.119 -1.127", "H 2.534 -2.157 -1.735", "H 0.108 -0.805 -2.800", "H 1.040 4.009 1.174", "H -0.564 2.490 1.775", "H -2.125 2.552 1.706", "H -1.105 0.975 0.694", "H 1.685 1.620 -1.403", "H 0.930 2.710 0.304"], "saddle 4": ["F -1.597 2.554 -1.037", "Si -0.683 1.445 -1.908", "F -2.114 0.587 -2.208", "F -0.716 2.276 -3.349", "O -0.879 0.295 0.186", "Si -0.153 -1.140 0.450", "O -0.847 -2.269 -0.478", "Si -2.041 -2.722 -1.515", "O -0.352 -1.543 2.013", "Si 0.325 -1.604 3.513", "O 1.445 -1.106 0.173", "Si 2.643 -1.138 -0.956", "O 0.243 0.078 -2.355", "O 0.907 3.457 1.100", "O -1.081 2.001 2.191", "O 0.721 2.164 -1.216", "H -1.664 -2.353 -2.900", "H -2.175 -4.194 -1.422", "H -3.325 -2.082 -1.148", "H 0.176 -0.285 4.175", "H 1.764 -1.947 3.413", "H -0.388 -2.638 4.296", "H 3.833 -1.713 -0.281", "H 2.986 0.232 -1.403", "H 2.287 -1.995 -2.108", "H -0.261 -0.582 -2.849", "H 0.694 4.388 0.935", "H -0.348 2.610 1.905", "H -0.786 1.617 3.031", "H -0.980 0.927 0.960", "H 1.529 1.671 -1.416", "H 0.841 3.008 0.210"]}, "notes_on_the_results": {"doubts": ["For saddle 4: the surface is so flat that the vibrations don't confirm it as a saddle."]}, "run_times": ["search by a learned potential (OrbMol-v2) plus a model of solvation (32 atoms): 754 s on 32 vCPUs (AMD EPYC).", "convergence of saddles, with the descents to their ends, by B3LYP-D4 in C-PCM water, in PySCF, 10 runs (32 atoms): 437 to 2,151 s each on 16 vCPUs (AMD EPYC, Intel Xeon).", "relaxation of the lowest candidates by B3LYP-D4 in C-PCM water, in PySCF, 7 runs (32 atoms): 69 to 1,336 s each on 16 vCPUs (AMD EPYC, Intel Xeon).", "vibrations by B3LYP-D4 in C-PCM water, in PySCF, 10 runs (32 atoms): 1,146 to 2,094 s each on 32 vCPUs (AMD EPYC, Intel Xeon).", "def2-TZVPD single points in PySCF, in four functionals in SMD water, and in ωB97M-V also in C-PCM and a vacuum, 13 runs (32 atoms): 881 to 1,410 s each on 8 vCPUs (AMD EPYC, Intel Xeon).", "search by a learned potential (OrbMol-v2) plus a model of solvation, 3 runs (11 to 21 atoms): 181 to 298 s each on 16 vCPUs (AMD EPYC).", "relaxation of the lowest candidates by B3LYP-D4 in C-PCM water, in PySCF, 2 runs (18 to 21 atoms): 395 to 678 s each on 8 vCPUs (AMD EPYC, Intel Xeon).", "vibrations by B3LYP-D4 in C-PCM water, in PySCF, 2 runs (18 to 21 atoms): 315 to 493 s each on 16 vCPUs (AMD EPYC).", "relaxation of the lowest candidates by B3LYP-D4 in C-PCM water, in PySCF, 3 runs (3 to 11 atoms): 16 to 108 s each on 4 vCPUs (AMD EPYC).", "vibrations by B3LYP-D4 in C-PCM water, in PySCF, 3 runs (3 to 11 atoms): 7 to 101 s each on 4 vCPUs (AMD EPYC).", "search by a learned potential (OrbMol-v2) plus a model of solvation, 2 runs (3 to 6 atoms): 10 to 93 s each on 4 vCPUs (AMD EPYC).", "def2-TZVPD single points in PySCF, in four functionals in SMD water, and in ωB97M-V also in C-PCM and a vacuum, 5 runs (3 to 21 atoms): 18 to 788 s each on 4 vCPUs (AMD EPYC, Intel Xeon)."]}